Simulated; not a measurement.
{"formula": "SrAuAs", "space_group": "P6_3/mmc", "property": "plasma frequency and Fermi velocity", "method": {"name": "r²SCAN", "program": "The DFT code and BoltzTraP2 26.3.1", "known_error": "In our tests on 28 metals, its plasma frequencies missed the measured ones by 13% in the median and were mostly too high, most of all in the magnets Fe and FeSn, at 1.7 and 2.6 times the measured."}, "notes": ["BoltzTraP2 interpolated the bands from 14168 irreducible k-points. The sums over the Fermi surface are at 300 K, without spin–orbit coupling. The plasma frequency is Drude's, unscreened. All electrons are taken to have one mean free path λ, which isn't calculated. Correlations that make electrons heavier are left out."], "caution": "Some of these results are doubtful; see the notes after them.", "structure": {"cell": {"a": 4.487, "c": 8.526}, "sites": [["Sr", "2a", 0, 0, 0], ["Au", "2c", "1/3", "2/3", 0.25], ["As", "2d", "1/3", "2/3", 0.75]], "relaxed_in": "r²SCAN", "starting_structure": "a calculated one from the Materials Project"}, "values": {"plasma_frequency_eV": 1.25, "rms_fermi_velocity_1e5_m_per_s": 6.93, "resistivity_times_mean_free_path_1e-16_ohm_m2": 237, "lowest_plasma_frequency_eV": 0.43, "highest_plasma_frequency_eV": 1.51, "resistivity_times_mean_free_path_along_best_axis_1e-16_ohm_m2": 170, "resistivity_times_mean_free_path_along_worst_axis_1e-16_ohm_m2": null}, "ground_state": {"method": "r²SCAN", "program": "dft", "energy_above_hull_meV_per_atom": 0, "magnetic_order": "none"}, "notes_on_the_results": {"notes": ["The plasma frequency is 1.51 eV in the ab plane and 0.43 along c, with a root mean square of 1.25. On their own k-mesh, these sums have 0.031 states per eV and atom at the Fermi level.", "The resistivity times λ is 170 × 10⁻¹⁶ Ω m² in the ab plane and 1100 along c, with a harmonic mean of 237. A product of over 999 isn't given as a value, since it is only rough, and the k-mesh's noise can make it far too low.", "These figures aren't quite converged: between the two densest k-meshes that were used, the lowest, the middle and the highest plasma frequency differ by 0.01, 0.09 and 0.09 eV, and their root mean square by 6%.", "In this method it has few carriers, whose number rests on a slight overlap of the bands, so these figures are only rough."]}, "run_times": {"this_property": ["r²SCAN single point with band energies, 2 runs (6 atoms, 405 k-points): 14 s (bands at 64 k-points) and 19 s (bands at 135 k-points) on 4 vCPUs (AMD EPYC).", "r²SCAN single point with band energies, 19 runs (6 atoms, 405 k-points): from 8 s (bands at 320 k-points) to 35 s (bands at 2,024 k-points) on 16 vCPUs (AMD EPYC), summing to 6.2 min.", "BoltzTraP2, band interpolation and Boltzmann transport, 5 runs (6 atoms, 4 bands): from 3 s (64 irreducible k-points) to 30 s (1,932 irreducible k-points) on 4 vCPUs (Intel Xeon), summing to 48 s.", "BoltzTraP2, band interpolation and Boltzmann transport, 2 runs (6 atoms, 4 bands): 2.5 min (4,960 irreducible k-points) and 20 min (14,168 irreducible k-points) on 32 vCPUs (Intel Xeon).", "Together these used 14 vCPU-hours."]}}